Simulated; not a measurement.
{"defect": "a dangling bond on N, backed by three Ga", "passivant": "H", "place": "1.1 Å into the GaN from interface 2, the N face, (000-1), of GaN under Si₃N₄", "stack": "Si₃N₄ on the polar faces of GaN", "series": ["one dangling bond's passivants (at H163, a dangling bond on N, backed by three Ga) in a stack of Si₃N₄ on the polar faces of GaN, by the passivant", "H on the dangling bonds in a stack of Si₃N₄ on the polar faces of GaN", "H, at the dangling bond that H163 leaves in a stack of Si₃N₄ on the polar faces of Al₀.₂₅Ga₀.₇₅N, and in stacks of the same bonding, by the channel's share of Al"], "model": "The clean cell has 292 atoms and is 11.5 × 11.5 Å in the plane. It repeats 12 Å of GaN and 11 Å of amorphous Si₃N₄, with no vacuum. In the plane the GaN has r²SCAN's lattice constant (a = 3.184 Å). The film is one small network of about 3.0 g/cm³, which stands in for the glass. 10% of its atoms are H, which its band edges and permittivity leave out. Interface 1 has 13 Ga–N bonds to the film. Interface 2 has seven N–Si bonds to the film, with three threefold N atoms left unbonded to it. Both faces' bonding was chosen by counting electrons, to fill every bond and to offset the crystal's polarisation. In r²SCAN the highest filled level, which lies mostly on N in the film, is 0.4 eV over the channel's valence edge. The cell has one twofold N atom, five fourfold N atoms and one fivefold Si atom. The cell is one of 48 networks that were annealed by switching bonds under a model of springs, with 21 H atoms on chosen sorts of site. The learned potential PET-MAD relaxed the lowest, and r²SCAN chose among eight for a low energy, a clean gap, a small field in the channel and a usual density. The cell was aged until 47 anneals and pushes with PET-MAD proposed nothing that r²SCAN put 0.01 eV lower. r²SCAN then relaxed its atoms and its period. A real interface has many local structures, and this is only one.", "method": "Plane-wave PAW DFT in our DFT code, with waves that fade out about a cutoff of 510 eV and end at 561, the one k-point (¼, ¼, ¼) and 0.01 eV of Gaussian smearing. The meta-GGA r²SCAN and the screened hybrid HSE06 each relaxed all the atoms, at a fixed lattice. The learned potential PET-MAD, which knows no charge, relaxed 11 starts of the bare defect and 13 with the passivant, and proposed their forms. Rough neutral single points, and then the relaxed states' orbitals, suggested which charges could be stable with the Fermi level between about 0.0 and 4.7 eV on HSE06's scale below. No charge past ±4 was tried, nor past ±2 in a cell that differs from the clean one only by an O atom or an added H. r²SCAN relaxed the likeliest forms, and any that were built by rule, with the charge +1, 0 or −1 when bare and 0 with the passivant. In each charge that the passivated one held, it also relaxed any new form among the lowest two that another learned potential found from those forms and 32 or more distortions. HSE06 relaxed the lowest of them, and further starts. Each charge's lowest state was then solved again with a free spin and a search for lower electronic states. A charge counts only if it stays at the defect, and its periodic images are removed by this study's own solution of Komsa and Pasquarello's model for layered dielectrics. The single points are only of the charges that HSE06 holds. So small a cell can't show a shallow level. A layer's band edges are calculated apart, in the same functional on a k-mesh, and lined up by the potential at its inner atoms. They are the bulk material's, and lack a thin layer's confinement, though a monolayer's are those of the lone sheet. A crystal's have r²SCAN's shift from spin–orbit coupling, which nothing else has, and a glass's lie in the tails of its bands. No energy has vibrations or temperature.", "known_errors": "Against 10 measured activation energies of H₂'s reaction with dangling bonds and of the H's loss, with zero-point terms, HSE06 was 0.35 eV off on average (16% of their size). That missed our marks, but beat predicting no change between like cases. The others' mean misses were: HISS 0.36 eV (17%), r²SCAN 0.39 eV (18%). At the Si and Ge of a channel, its barriers counted from H₂ in the gas were on average 0.33 eV too low (21%), and its energies to free an H atom 0.48 eV too high (18%). Some of the measured barriers count from H₂ dissolved in the oxide, which could move that first error by 0.1 eV (6%) either way. Those are all in Si, SiGe, SiC or SiO₂, and no other material's, passivant's or step's energy was checked. r²SCAN's anharmonic X–H stretches were on average 2.6% from 12 measured ones, some of them on free surfaces. That failed our check, as it did no better between like cases than predicting no change. Against 10 measured levels of dangling bonds at Si and SiC under SiO₂, HSE06 was 0.58 eV off on average (28% of the gap). That failed our check, as it did no better between like cases than predicting no change. On Si its +1/0 levels were on average 0.31 eV too low (28%), and its 0/−1 levels 0.13 eV too high (12%). On SiC those of a C adatom over a second-layer C, which may not be the measured centre, were 2.01 eV too high (62%). On the hollow site, which was tried afterwards, its +1/0 level was 0.43 eV too low (13%), and its 0/−1 level 0.92 eV too high (28%). Against 46 measured levels of main-group defects in bulk crystals, placed in the middle of such stacks' channels, HSE06 gave a value for 43, and was 0.13 eV off on average (7% of the gap). That missed our marks, but beat predicting no change between like cases. Against 24 measured levels of transition metals placed likewise, HSE06 was 0.18 eV off on average (13% of the gap). That passed our check. Against 9 measured levels in insulators, which are less surely assigned, HSE06 gave a value for 7, and was 0.54 eV off on average (8% of the insulator's calculated gap), mostly too low. That missed our marks, but beat predicting no change between like cases. Against 36 measured valence offsets at insulators, HSE06 was 0.73 eV off on average (36% of their size), mostly too low. That missed our marks, but beat predicting no change between like cases. HSE06's isotropic hyperfine couplings were a median of 22% from 9 measured ones. That missed our marks, but beat predicting no change between like cases. This stack's HSE06 barrier for holes from amorphous Si₃N₄ into GaN, at its (0001) face, is 0.10 eV (23%) over the median of 4 laboratories' measurements, which span 1.6 eV. This stack's HSE06 barrier for holes from GaN into amorphous Si₃N₄, at its (000-1) face, is 0.51 eV (11% of the latter layer's calculated gap) under the median of 2 laboratories' measurements. At the nitride's K centre (a dangling bond on Si with three N behind it), HSE06 had the neutral's spin on that Si, as measured, at 6 of 6 sites, and the measured negative U at 2 of 6 sites (with no value at 1). The mean of its two levels was 1.22 eV too low (27% of the gap). This is no independent check. A 4×4 k-mesh moved r²SCAN's formation energies of seven defects by up to 0.03 eV (about 1%) in a stack on Si that is 12 Å wide, and a Si vacancy's by 0.18 eV (about 5%) in one of 11 Å. The search for forms had one round unless the method says two, and it can miss a lower one, above all in a glass. After one round, a harder search put some charge over 0.1 eV lower in r²SCAN in 18 of 70 random defects, by 0.55 eV on average (19% of those formation energies) and up to 1.3. After two, a third round did so in 8 of 50 others, by 0.47 eV on average (23% of those formation energies) and up to 1.0. A state with fewer than two unpaired electrons had our DFT code's light search for lower electronic states, and its standard one lowered none of 180 such states. In 139 defects, VASP's r²SCAN levels on the same structures differed by 0.02 eV on average (0.8% of the first layer's HSE06 gap). In 73 cases drawn at random, a wider search from another seed found a passivated form over 0.1 eV lower in r²SCAN for 21, by up to 3.44 eV (74% of its binding energy). In 69 cases, VASP's r²SCAN binding energy on the same structures differed by 0.03 eV on average (0.5%).", "notes": ["The passivated site is the clean stack's own, which was built round this H.", "In each charge the search preferred forms in which the passivant stays as a cap on that atom. One with other bonds can be lower.", "The lone interstitial: In HSE06's charge +1 it brings the new bonds N5–Ga50 and N65–H293.", "In HSE06 the valence band of amorphous Si₃N₄ reaches into the gap of GaN, to 0.28 eV, so a level or a Fermi level under that lies in that band.", "With the passivant: No other charge was run, as no form had an orbital at the defect that could take one in that range. This cell can't show a shallow level."], "conventions": "Edges, levels and orbitals count from each functional's own valence edge of GaN, where that layer comes nearest to the bare defect, though a lone interstitial inside that layer counts from the edge at its own place. A built-in field makes that edge vary with depth, which moves any energy that changes the charge. A binding energy is what it takes to remove the passivant, and a reaction energy is negative where passivation gives energy off. An energy at an edge or at mid-gap has the Fermi level there in GaN, and each defect in its lowest held charge. Atoms keep their numbers in the clean stack, added ones follow those, and z runs across the layers. Each near atom is at its periodic image nearest the defect, so a bond may cross the cell's edge. An IAO charge is an atom's charge in our DFT code's intrinsic atomic orbitals.", "band_edges_eV": {"HSE06": {"GaN": {"valence": 0.0, "conduction": 3.21}, "amorphous Si₃N₄": {"valence": 0.28, "conduction": 4.72}}, "HISS": {"GaN": {"valence": 0.0, "conduction": 4.06}, "amorphous Si₃N₄": {"valence": 0.21, "conduction": 5.49}}, "TASK": {"GaN": {"valence": 0.0, "conduction": 3.11}, "amorphous Si₃N₄": {"valence": 0.36, "conduction": 4.87}}, "r²SCAN": {"GaN": {"valence": 0.0, "conduction": 2.36}, "amorphous Si₃N₄": {"valence": 0.37, "conduction": 3.92}}, "G₀W₀ from HSE06, in the bulk crystal, on HSE06's scale, with no like correction to the defect's levels": {"known_error": "G₀W₀'s edges aren't shown to be better than the hybrids'. It has no vertex terms or vibrations, its gap of Si is 1.41 eV, or 26% over the 1.12 measured at room temperature, and a start from r²SCAN made seven crystals' gaps 6 to 15% narrower.", "GaN": {"valence": -0.8, "conduction": 3.11}}}, "binding_energy_eV": {"against a free H atom": {"with both in charge 0": {"HSE06": 4.9, "HISS": 4.93, "r²SCAN": 4.83}, "at the valence edge": {"HSE06": 4.9, "HISS": 4.93, "r²SCAN": 4.83}, "at mid-gap": {"HSE06": 4.67, "HISS": 4.72, "r²SCAN": 4.51}, "at the conduction edge": {"HSE06": 3.06, "HISS": 2.69, "r²SCAN": 3.33}}, "against interstitial H, as found at one place 4.9 Å into the GaN": {"at the valence edge, where HSE06 gives that the charge +1": {"HSE06": 1.19, "r²SCAN": 1.69}, "at mid-gap, where HSE06 gives that the charge +1": {"HSE06": 2.55, "r²SCAN": 2.56}, "at the conduction edge, where HSE06 gives that the charge +1": {"HSE06": 2.55, "r²SCAN": 2.56}}}, "reaction_energy_at_mid-gap_eV": {"exchanging atoms with H₂ molecules": {"HSE06": -2.4, "HISS": -2.46, "r²SCAN": -2.18}}, "effect on the gap of GaN": {"bare, it has a deep level in the gap; with the passivant, it is neutral across the gap": ["HSE06", "HISS", "r²SCAN"]}, "lowest_held_charges_as_the_Fermi_level_rises_through_that_gap": {"bare": {"HSE06": ["0", "−1"], "HISS": ["0", "−1"], "TASK": ["0", "−1"], "r²SCAN": ["0", "−1"]}, "passivated": {"HSE06": ["0"], "HISS": ["0"], "r²SCAN": ["0"]}}, "charge_transition_levels_eV": {"bare": {"0/−1": {"HSE06": 1.37, "HISS": 1.81, "TASK": 0.84, "r²SCAN": 0.87}}, "passivated": "No deep level was found."}, "agreement_of_the_functionals": {"spread_of_the_binding_energy_at_mid-gap": "0.21 eV, or 4% of HSE06's binding energy", "all_give_the_reaction_with_the_elements_one_sign": true, "all_give_one_effect_on_the_gap": true}, "bare_at_mid-gap_in_HSE06": [{"charge": "−1", "net_spin_moment_mu_B": 0, "atoms": [{"atom": "N11", "bonds_angstrom": {"Ga27": 1.842, "Ga24": 1.846, "Ga23": 1.859}, "bond_angles_degrees": [110.9, 111.0, 115.4], "iao_charge": -0.93, "iao_charge_in_the_clean_stack": -0.83}], "largest_move_of_a_host_atom_angstrom": {"within 5 Å": 0.08, "beyond": 0.05}, "localised_orbitals": [{"eV": 0.92, "spin": "both", "filling": 1.0, "share_on_the_near_atoms": 0.86, "largest_shares": {"N11": 0.57}}], "included_correction_for_periodic_images_eV": 0.11}], "passivated_in_HSE06": [{"charge": "0", "net_spin_moment_mu_B": 0, "atoms": [{"atom": "N11", "bonds_angstrom": {"H163": 1.02, "Ga27": 1.933, "Ga24": 1.939, "Ga23": 1.958}, "bond_angles_degrees": [107.0, 107.4, 108.8, 109.8, 109.9, 113.7], "iao_charge": -0.83, "iao_charge_in_the_clean_stack": -0.83}, {"atom": "H163", "bonds_angstrom": {"N11": 1.02}, "iao_charge": 0.32, "iao_charge_in_the_clean_stack": 0.32}], "distances_across_the_defect_angstrom": {"N11–H163": 1.02}, "largest_move_of_a_host_atom_angstrom": {"within 5 Å": 0.0, "beyond": 0.01}, "included_correction_for_periodic_images_eV": 0.0, "near_atoms_angstrom": {"H163": [0.02, 0.03, -0.51], "N11": [-0.02, -0.03, 0.51], "Ga27": [1.71, 0.51, 1.17], "Ga24": [-1.37, 1.23, 1.1], "Ga23": [-0.53, -1.84, 1.03], "H168": [0.5, -1.77, -1.76], "H161": [1.96, 2.19, -0.37], "N263": [0.54, 2.26, -1.92], "H174": [2.97, -0.59, -0.47], "N13": [3.02, -0.75, 0.54], "N12": [-0.98, 2.98, 0.38], "N14": [2.13, 2.3, 0.62], "H164": [-3.06, 0.75, -0.57], "N5": [-2.23, -2.33, 0.49], "Si196": [-0.94, 2.94, -1.37], "N38": [-0.47, -1.79, 3.0], "N39": [-1.38, 1.26, 3.02], "N42": [1.72, 0.51, 3.08], "Ga56": [-0.06, -0.02, 3.67]}}], "hydrogen's_vibrations_in_r²SCAN": {"charge": "0", "stretches_with_only_that_bond's_atoms_moving_per_cm": [{"bond": "N11–H163", "length_angstrom": 1.022, "with_H": {"harmonic": 3417, "anharmonic_fundamental": 3265}, "with_D": {"harmonic": 2496, "anharmonic_fundamental": 2415}}], "harmonic_modes_of_its_H_with_all_other_atoms_held_per_cm": [909, 973, 3310], "their_zero_point_energy_eV": {"H": 0.322, "D": 0.228}}, "run_times": ["r²SCAN relaxation in our DFT code, 29 runs (291 to 293 atoms): 60 to 903 s each on 16 vCPUs (AMD EPYC, Intel Xeon).", "search of the defect's forms with the learned potential PET-MAD, 4 runs (291 to 293 atoms): 294 to 725 s each on 16 vCPUs (AMD EPYC, Intel Xeon).", "r²SCAN single point with a search for lower states in our DFT code, 6 runs (291 to 293 atoms): 124 to 408 s each on 16 vCPUs (AMD EPYC, Intel Xeon).", "r²SCAN rough single points on the proposed forms in our DFT code, 10 runs (291 to 293 atoms): 87 to 339 s each on 16 vCPUs (AMD EPYC, AMD EPYC 9755, AMD EPYC 9R45, Intel Xeon).", "HSE06 relaxation in our DFT code, 4 runs (291 to 292 atoms): 427 to 3,423 s each on 16 vCPUs (AMD EPYC, Intel Xeon).", "HSE06 single point with a search for lower states in our DFT code (292 atoms): 599 s on 32 vCPUs (AMD EPYC).", "HSE06 relaxation in our DFT code (291 atoms): 430 s on 32 vCPUs (AMD EPYC).", "HSE06 single point with a search for lower states in our DFT code, 2 runs (291 atoms): 38 to 45 s each on one H200.", "HISS single point with a search for lower states in our DFT code, 2 runs (291 atoms): 57 to 59 s each on one H200.", "HISS single point with a search for lower states in our DFT code (292 atoms): 620 s on 32 vCPUs (AMD EPYC).", "TASK single point with a search for lower states in our DFT code, 3 runs (291 to 292 atoms): 135 to 830 s each on 16 vCPUs (AMD EPYC, Intel Xeon).", "relaxations with a learned potential, and not DFT, 7 runs (292 to 293 atoms): 7 to 16 s each on one shared H100.", "r²SCAN single point with a search for lower states in our DFT code (292 atoms): 13 s on one H100.", "HSE06 single point with a search for lower states in our DFT code, 4 runs (292 to 293 atoms): 39 to 43 s each on one H100.", "HISS single point with a search for lower states in our DFT code (292 atoms): 56 s on one H100.", "r²SCAN displacements of hydrogen in our DFT code (292 atoms): 923 s on 16 vCPUs (Intel Xeon).", "r²SCAN relaxation in our DFT code, 9 runs (293 atoms): 12 to 22 s each on one H100.", "HSE06 relaxation in our DFT code, 3 runs (293 atoms): 17 to 26 s each on one H100."]}